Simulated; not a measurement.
{"formula": "Pt9In2Bi", "space_group": "P4/mmm", "property": "orbital make-up of the electronic states", "method": {"name": "r²SCAN, with Löwdin's projections of the states", "program": "our DFT code", "known_error": "In our tests on 61 crystals, our DFT code and VASP agreed within 0.05 eV on a centre and 1 point on a share nine times in ten, but another choice of orbitals often changes a share by 10 to 60% of itself, and typically moves a centre by 0.1 eV, or by 0.3 for an early metal's d and 0.7 for a metal's p."}, "notes": ["Our DFT code projects the states on free atoms' orbitals, made orthogonal by Löwdin's method, and our own script averages over energy, so counts and shares are approximate.", "A shell's centre is the mean energy of the middle 80% of its filled states, over all its element's atoms, and its marks are the means around their 10% and 90% points. Its count includes its share of the bonds, so a formally empty shell has one too.", "Energies are from the Fermi level, and states are counted down to −12 eV, or −17 for In 5s, In 5p, Bi 6s and Bi 6p. A shell may have gaps between its marks, so its centre is a mean and needn't be a level. Weight in a distant band can pull a mark far out, and the centre too.", "Densities of states are of both spins, and are converged to about 5%, except beside narrow peaks and in dips. Those at the Fermi level are averaged over about 0.1 eV, so beside a steep edge they take in its tail.", "The rest of the states lies in shells that aren't named, such as most elements' outer s, or in no orbital, as between the atoms. Most metals' empty p shells aren't projected on, so their neighbours' counts and shares take in part of that weight.", "These states are calculated without spin–orbit coupling, which would split Bi 6p, In 5p and Pt 5d."], "values": {"filled_shells": {"Pt 5d": {"electrons_per_atom": 9.0, "centre_eV": -3.2, "lower_mark_eV": -5.5, "upper_mark_eV": -1.1}, "In 5s": {"electrons_per_atom": 1.2, "centre_eV": -6.44, "lower_mark_eV": -9.1, "upper_mark_eV": -0.7}, "In 5p": {"electrons_per_atom": 2.0, "centre_eV": -4.86, "lower_mark_eV": -7.7, "upper_mark_eV": -1.9}, "Bi 6s": {"electrons_per_atom": 1.8, "centre_eV": -11.41, "lower_mark_eV": -13.3, "upper_mark_eV": -2.1}, "Bi 6p": {"electrons_per_atom": 2.8, "centre_eV": -5.57, "lower_mark_eV": -7.6, "upper_mark_eV": -2.3}}, "states_at_the_fermi_level_per_eV_per_atom": 0.48, "mean_states_per_eV_per_atom_in_ranges_from_the_fermi_level": {"−1.5 to 0 eV": 0.79, "−0.3 to 0 eV": 0.58, "0 to 0.3 eV": 0.39, "0 to 1.5 eV": 0.41}, "shares_at_the_fermi_level_percent": {"Pt 5d": 93, "In 5s": 2, "In 5p": 1, "Bi 6p": 1, "the rest": 2}, "states_at_the_fermi_level_per_eV_per_atom_of_its_element": {"Pt 5d": 0.6, "In 5s": 0.06, "In 5p": 0.035, "Bi 6s": 0.002, "Bi 6p": 0.06}}, "structure": {"cell": {"a": 4.048, "c": 12.173}, "sites": [["Pt", "1a", 0, 0, 0], ["Pt", "2e", 0, 0.5, 0.5], ["Pt", "2g", 0, 0, 0.3361], ["Pt", "4i", 0, 0.5, 0.1746], ["In", "2h", 0.5, 0.5, 0.3395], ["Bi", "1c", 0.5, 0.5, 0]], "relaxed_in": "r²SCAN", "starting_structure": "a calculated one from the Alexandria database"}, "ground_state": {"method": "r²SCAN", "program": "our DFT code", "energy_above_hull_meV_per_atom": 20, "magnetic_order": "none"}, "notes_on_the_results": {"notes": ["Within 1.5 eV of the Fermi level the density of states, per eV and atom and averaged over about 0.1 eV, is highest (1.46) at the lower end of that range. Within 1.5 eV of the Fermi level it is lowest (0.19) at +0.40 eV."]}, "run_times": {"this_property": ["Our DFT code, r²SCAN single point with density of states (12 atoms, 243 k-points, 1,536-point k-mesh for the density of states): 25 s on 16 vCPUs (AMD EPYC)."]}}